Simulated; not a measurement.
{"formula": "RbCd3Br7", "space_group": "C2/m", "property": "refractive index and optical absorption", "method": {"name": "r²SCAN+rVV10 by independent particles, moved to HSE06's gap, without excitons, local fields, phonons or spin–orbit coupling", "program": "dft", "known_error": "In our tests on 54 crystals with direct gaps over 1.2 eV, it missed the refractive index measured below the gap by 3% on average, while Abbe numbers were about a quarter too high, and absorption near the edge was often only half the measured."}, "notes": ["The onsets share the error of HSE06's gap. In our tests on 31 oxides and halides of Zn, Cd, Ga, In, Ge, Sn or Sb, HSE06's gap was nearly always narrower than the measured one, by 0.55 eV on average.", "The remaining notes are on the crystal's structure and ground state.", "The gap of a halide in r²SCAN+rVV10 is typically 25 to 35% too narrow, by our tests."], "caution": "The crystal's structure or ground state is in some doubt; see the notes after the results.", "values": {"refractive_index_at_long_wavelengths": 1.97, "electronic_permittivity": 3.87, "refractive_index_at_589_nm": 2.03, "refractive_index_at_589_nm_by_polarisation": {"at 43° from a": 1.96, "at 33° from c": 2.06, "along b": 2.09}, "birefringence_at_long_wavelengths": 0.108, "birefringence_at_589_nm": 0.13, "abbe_number": 19, "onset_of_direct_absorption_at_1_per_μm_eV": 3.37, "onset_above_band_gap_eV": 0.29, "onset_of_direct_absorption_at_10_per_μm_eV": 4.14, "direct_absorption_at_589_nm_per_μm": 0, "efficiency_of_an_ideal_solar_cell_0.5_μm_thick_by_direct_absorption_percent": 1.9}, "structure": {"cell": {"a": 9.948, "b": 9.837, "c": 6.843, "beta": 80.68}, "sites": [["Rb", "2a", 0, 0, 0], ["Cd", "2b", 0, 0.5, 0], ["Cd", "4h", 0, 0.2889, 0.5], ["Br", "2c", 0, 0, 0.5], ["Br", "4i", 0.3444, 0, 0.7035], ["Br", "8j", 0.1535, 0.2988, 0.7841]], "relaxed_in": "r²SCAN+rVV10", "starting_structure": "a calculated one from the Alexandria database"}, "ground_state": {"method": "r²SCAN+rVV10", "program": "dft", "energy_above_hull_meV_per_atom": 69, "magnetic_order": "none"}, "notes_on_the_results": {"notes": ["Every transition is moved up by 0.60 eV, which makes the least direct gap 3.10 eV, as in HSE06. The band gap in HSE06 is 3.08 eV, and without phonons nothing is absorbed between the two.", "The transition across r²SCAN+rVV10's least direct gap, at Γ, is weak: its Kane energy 2|p|²/m is 0.38 eV, as a mean over polarisations. The first transition at that point whose mean Kane energy is 1 eV or more lies 0.22 eV higher.", "Some polarisation reaches 1 per μm at 3.32 eV, and at 3.71 eV all of them do, a spread of 0.39 eV. The first polarisation lies along b and the last nearly perpendicular to the ab plane, 90° apart.", "Up to 10 eV, the mean ε₂, smoothed by 0.1 eV, has peaks of 3.7 at 5.9 eV, 4.5 at 7.4 eV and 4.6 at 8.3 eV.", "Sunlight (AM1.5G) offers 1.5 mA/cm² above the band gap of 3.08 eV, of which a film 500 nm thick on a mirror, with no reflection at its front, absorbs 0.7. With only the radiative loss of a perfect absorber with that gap, a film's efficiency would be 1.9%.", "The remaining notes are on the crystal's structure and ground state.", "The crystal's strongest bonds, judged by their lengths, formed layers before its relaxation, and now form a three-dimensional network."]}, "run_times": {"this_property": ["HSE06 single point with band energies (11 atoms, 32 k-points, bands at 2 k-points): 20 s on 16 vCPUs (Intel Xeon).", "r²SCAN+rVV10 single point with independent-particle optics (11 atoms, 54 k-points, 118 bands, k·p interpolation between the k-points): 82 s on 4 vCPUs (Intel Xeon).", "r²SCAN+rVV10 single point with independent-particle optics (11 atoms, 54 k-points, 1 k-point for the optics, 22 empty bands): 36 s on 4 vCPUs (Intel Xeon).", "Together these used 13 vCPU-minutes."]}}